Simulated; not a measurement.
{"formula": "AgCuPu2O8", "space_group": "P-1", "property": "electric field gradients and quadrupole couplings", "method": {"name": "r²SCAN+U (U = 1 eV on Pu)", "program": "dft", "known_error": "In our tests on 74 crystals, none a known magnet or with a U, 83 quadrupole couplings lay typically 10% from the measured ones, but small ones can be far off, and in four salts with nearly degenerate d orbitals Fe's Mössbauer splittings were mostly 1.6 to 3 times too large."}, "notes": ["The gradients are for atoms at rest. Vzz is the tensor's principal value of largest size. A coupling is the size of eQVzz/h, for the isotope's tabulated quadrupole moment Q (Stone, IAEA, INDC(NDS)-0833, 2021). A site's number counts its element's sites in the structure's order.", "Spin–orbit coupling is left out, which can move the gradients at and beside Pu. In our tests it moved some heavy elements' by next to nothing, and Bi's in Bi₂Se₃ by over half.", "The gradients are those of the magnetic state, whose order, uneven filling of the orbitals or slight distortion can give a site a gradient or an asymmetry that the structure's symmetry forbids. Where it makes a site's atoms differ, the largest is given. An NQR line leaves out the hyperfine field of that order, which would split it.", "The remaining notes are on the crystal's structure and ground state.", "r²SCAN binds monovalent Cu in oxides too weakly against divalent Cu and the metal, by about 0.1 eV for each Cu atom in our test against measurement. So it makes Cu₂O unstable against CuO and Cu, though the real one is stable.", "r²SCAN+U can choose the wrong magnetic order, or give one to a crystal that really has none."], "caution": "Some of these results are doubtful; see the notes after them.", "values": {"sites": {"Ag": {"Vzz_1e21_V_per_m2": 4.11, "asymmetry": 0.94}, "Cu": {"Vzz_1e21_V_per_m2": -12.2, "asymmetry": 0.1, "Vzz_axis": "at 87° to its shortest bond (to O)", "isotope": "63Cu", "quadrupole_coupling_size_MHz": 64.7, "highest_NQR_line_MHz": 32.4}, "Pu": {"Vzz_1e21_V_per_m2": null}, "O1": {"Vzz_1e21_V_per_m2": 6.51, "asymmetry": 0.41, "isotope": "17O", "quadrupole_coupling_size_MHz": 4.03, "highest_NQR_line_MHz": 1.17}, "O2": {"Vzz_1e21_V_per_m2": 6.57, "asymmetry": 0.45, "isotope": "17O", "quadrupole_coupling_size_MHz": 4.07, "highest_NQR_line_MHz": 1.18}, "O3": {"Vzz_1e21_V_per_m2": -6.62, "asymmetry": 0.83, "isotope": "17O", "quadrupole_coupling_size_MHz": 4.1, "highest_NQR_line_MHz": 1.11}, "O4": {"Vzz_1e21_V_per_m2": 6.86, "asymmetry": 0.96, "isotope": "17O", "quadrupole_coupling_size_MHz": 4.24, "highest_NQR_line_MHz": 1.13}}}, "structure": {"cell": {"a": 4.66, "b": 4.706, "c": 7.112, "alpha": 86.08, "beta": 86.29, "gamma": 88.01}, "sites": [["Ag", "1a", 0, 0, 0], ["Cu", "1b", 0, 0, 0.5], ["Pu", "2i", 0.4956, 0.494, 0.2553], ["O", "2i", 0.2, 0.2271, 0.2867], ["O", "2i", 0.2097, 0.243, 0.7629], ["O", "2i", 0.3111, 0.7231, 0.4971], ["O", "2i", 0.3342, 0.713, 0.9976]], "relaxed_in": "r²SCAN+U (U = 1 eV on Pu)", "starting_structure": "a calculated one from the Alexandria database"}, "ground_state": {"method": "r²SCAN+U", "program": "dft", "energy_above_hull_meV_per_atom": 157, "magnetic_order": "antiferromagnetic"}, "notes_on_the_results": {"notes": ["In 10²¹ V/m², Vzz comes out as −86.3 (asymmetry 0.33) at Pu. That isn't given as a value, since the f shell may be partly filled, and this calculation can't be relied on for which of its orbitals are filled.", "By Löwdin's projections, Cu's d orbitals hold 9.25 electrons, and dxy + dx²−y² − (dxz + dyz)/2 − dz² is −0.58, with z along the axis of Vzz. These counts move charge from anions to cations, so they compare only between sites with like neighbours, and to about 0.03 electron. A positive imbalance makes Vzz more positive, but uneven p orbitals, which aren't counted, often outweigh it.", "Where the asymmetry is near 1, Vzz's sign and axis say little.", "The remaining notes are on the crystal's structure and ground state.", "The crystal's relaxation began in space group Cmmm with 12 atoms in the primitive cell, and didn't keep that symmetry.", "The ground state's moments on plutonium are the spins alone, without the orbital moments that spin–orbit coupling brings. The real moments on plutonium, and their order, may be quite different, or they may vanish.", "The electrons with a U may settle in several states, and this is the lowest that a search found in this cell. An order of f orbitals can distort a crystal far more here than it really does.", "The crystal has moments on Ag and Cu, which have no U, and in our tests on such compounds so narrow a gap in r²SCAN+U was typically a seventh of HSE06's."]}, "run_times": {"this_property": ["r²SCAN+U single point with electric field gradients (24 atoms, 320 k-points, spin-polarised): 2.3 min on 16 vCPUs (Intel Xeon).", "r²SCAN+U single point (24 atoms, 320 k-points, spin-polarised): 5.0 min on 16 vCPUs (Intel Xeon).", "Together these used 1.9 vCPU-hours."]}}